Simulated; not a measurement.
{"formula": "MgIn2TiO6", "space_group": "R3", "property": "surface energy and band edges", "of": {"face": "(1 0 -1 1)", "terminations": ["half a plane of O, with O at 0.45 Å and In at 0.72 Å beneath it as cut", "half a plane of O, with Mg at 0.52 Å beneath it as cut"]}, "method": {"name": "r²SCAN on a slab", "program": "dft"}, "notes": ["The cut leaves half of one plane on each side, and a face that ends in a whole plane can have very different values.", "The cut breaks 11.5 In–O (2.09 to 2.29 Å), 9.6 Mg–O (2.02 to 2.22 Å) and 1.9 Ti–O (2.08 Å) bonds per nm², for the two new faces together.", "The slab's two sides differ, so its energy and stress are their means, and any pair of numbers is in the order of the terminations.", "The slab is bare and stoichiometric. A learned potential (PET-OMat) chose its cut.", "The remaining notes are on the crystal's structure and ground state.", "In a wide-gap oxide of Ti, V, Nb, Ta, Mo or W, the gap in r²SCAN is typically 0 to 15% below the measured edge of absorption, by our tests."], "caution": "Some of these results are doubtful; see the notes after them.", "structure": {"cell": {"a": 5.292, "c": 14.084}, "sites": [["Mg", "3a", 0, 0, 0], ["In", "3a", 0, 0, 0.2188], ["In", "3a", 0, 0, 0.7144], ["Ti", "3a", 0, 0, 0.502], ["O", "9b", 0.0045, 0.3776, 0.772], ["O", "9b", 0.0237, 0.7215, 0.6011]], "relaxed_in": "r²SCAN", "starting_structure": "a calculated one from the Alexandria database", "slab": {"atoms": 100, "thickness_A": 21.8, "surface_cell": {"a": 5.6, "b": 9.35, "gamma": 93.7}}}, "values": {"mean_surface_energy_J_per_m2": null, "ionisation_energy_eV": null, "electron_affinity_eV": null}, "ground_state": {"method": "r²SCAN", "program": "dft", "energy_above_hull_meV_per_atom": 54, "magnetic_order": "none"}, "notes_on_the_results": {"notes": ["As cut, the slab has an electric field inside, from a polar cut or from charge that passes between its sides, and it wasn't relaxed. Another termination of this face needn't have one. Such a field tilts a slab's levels, and makes its energy depend on its thickness. So its figures are unreliable, and none is given as a value."], "on_the_method": {"known_error": "None applies, since it gives no value."}}, "run_times": {"this_property": ["The learned potential PET-OMat, first guess at the structure, which DFT may not use (10 atoms): 11 s on 4 vCPUs (AMD EPYC).", "The learned potential PET-OMat, screening and relaxations of candidate slabs, 6 runs (at most 128 atoms): from 59 s (1 face) to 11 min (14 faces) on 16 vCPUs (AMD EPYC), summing to 19 min.", "r²SCAN single point, 20 runs: from 14 s (20 atoms, 72 k-points) to 6.2 min (90 atoms, 55 k-points, cell with vacuum) on 16 vCPUs, summing to 34 min.", "r²SCAN single point, 7 runs: from 12 s (10 atoms, 108 k-points) to 57 s (40 atoms, 6 k-points, cell with vacuum) on 4 vCPUs (Intel Xeon), summing to 2.2 min.", "r²SCAN relaxation in a fixed cell, 2 runs (9 k-points, cell with vacuum): 37 s (40 atoms, 6 steps) and 1.8 min (60 atoms, 7 steps) on 16 vCPUs (Intel Xeon).", "r²SCAN single point with band energies (60 atoms, 12 k-points, bands at 29 k-points, cell with vacuum): 1.9 min on 16 vCPUs (Intel Xeon).", "r²SCAN single point with band energies (10 atoms, 4×4×4 k-mesh, bands at 1 k-point): 6 s on 4 vCPUs (Intel Xeon).", "HSE06 single point with band energies (10 atoms, 4×4×4 k-mesh, bands at 2 k-points): 17 s on 16 vCPUs (AMD EPYC).", "HSE06 single point (40 atoms, 6 k-points, cell with vacuum): 73 s on 16 vCPUs (Intel Xeon).", "Together these used 16 vCPU-hours.", "These runs were for 7 cuts of its faces together."]}}